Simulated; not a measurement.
{"material": "TiPt₈ on AlSb(110)", "family": "metallic compounds on III–V and II–VI semiconductors", "design": {"semiconductor": "AlSb", "face": "(110)", "contact": "TiPt8"}, "name": "TiPt₈ on AlSb(110)", "semiconductor": "AlSb", "semiconductor_face": "(110)", "contact": "TiPt8", "contact_structure": "relaxed from COD 1522696", "contact_space_group": "I4/mmm", "spin": "none, so any magnetic order is left out", "terminating_element": null, "segregated_element": null, "method": "Periodic cells of alternating semiconductor and contact, each with two interfaces and its own orientation of the contact, which takes the strain. The learned potential PET-MAD chose each cell's endings and arrangement. Our DFT code then relaxed all but the semiconductor's middle in r²SCAN (PAW, 480 eV). A barrier joins r²SCAN's Fermi level to the bulk's HSE06 band edges through the electrostatic potential in that middle, with spin–orbit coupling in the valence edge. It and the interface energy are means of the cell's two interfaces. The interface energy is against the bulk semiconductor and the strained contact, whose strain energy is the learned potential's, at the chemical potentials given, which are in the middle of any range that is left free, and against the pure element for any added atoms. That with no reservoir has each cell at the potentials that favour it least, of those that the two crystals allow. A relaxation has settled once its forces are under 0.12 eV/Å and the next step promises under 0.03 eV, or once they are under 0.35 eV/Å and two steps have gained under 0.03 eV.", "check_against_measurements": {"summary": "This method failed its comparison with measurements on such contacts. Against 47 published barriers of cleanly laid contacts on III–V crystals, nearly all pure metals and two on an antimony-covered face, it was 0.30 eV off (root mean square), and 0.19 eV too low on average. The difference between two contacts on one crystal was 0.22 eV off, which is worse than the 0.17 eV of predicting none, though the difference between two semiconductors under one metal did beat that. These compounds, the ordered alloys and interface energies are unchecked. So these values are this method's, and aren't known to be a real contact's.", "properties": {}}, "notes": ["every interface is clean and at 0 K; the search lets the outer 3 to 4 Å of each crystal mix, which for a reactive metal can take up most or all of the contact, as that may be only 11 Å thick", "the search is short and can miss the lowest arrangement, and the barriers have no image lowering or band bending", "the k-mesh is shifted to leave out the zone's centre, so states at a band's very edge aren't sampled; a negative barrier means that the Fermi level lies in the band, and its size is rough", "VASP supplied the band edges' small steps from the k-mesh to the true extrema, and the spin–orbit shift"], "caution": "Some of these results are doubtful; see the notes after them.", "electron_barrier_eV": 1.06, "hole_barrier_eV": 0.51, "hse06_band_gap_eV": 1.57, "interface_energy_J_per_m2": -1.29, "interface_energy_with_no_reservoir_J_per_m2": -0.9, "values_are": "means over the cells", "cells_without_a_result": 0, "barrier_standard_error_eV": 0.12, "barrier_standard_error_is": "from these cells' scatter", "chemical_potentials_against_the_elements_eV": {"Al": -0.27, "Sb": -0.27, "Ti": -2.2, "Pt": -0.28}, "cells": [{"contact_face": "(101)", "contact_strains_percent": [-1.4, -5.2], "area_angstrom2": 108.0, "formula": "Al59Pt88Sb56Ti9", "electron_barrier_eV": 0.95, "hole_barrier_eV": 0.63, "interface_energy_J_per_m2": -1.35, "k_mesh": [4, 2, 1], "largest_force_eV_per_angstrom": 0.106, "relaxation_settled": true, "thickest_mixed_layer_angstrom": 5.0, "contact_atoms": 97, "contact_atoms_over_3.6_angstrom_from_the_semiconductors": 36, "structure_from_the_learned_potential": {"lattice_angstrom": [[-8.74, 0.0, 0.0], [-4.37, -12.361, 0.0], [4.729, 1.689, 42.286]], "species": ["Ti", "Ti", "Ti", "Pt", "Pt", "Pt", "Pt", "Pt", "Pt", "Al", "Al", "Pt", "Pt", "Pt", "Pt", "Pt", "Pt", "Pt", "Al", "Al", "Al", "Sb", "Pt", "Sb", "Pt", "Al", "Pt", "Sb", "Pt", "Al", "Pt", "Al", "Pt", "Pt", "Al", "Al", "Sb", "Pt", "Pt", "Sb", "Pt", "Sb", "Pt", "Sb", "Sb", "Al", "Sb", "Al", "Al", "Al", "Sb", "Sb", "Sb", "Sb", "Al", "Sb", "Sb", "Sb", "Al", "Al", "Al", "Al", "Al", "Al", "Al", "Sb", "Sb", "Sb", "Sb", "Al", "Al", "Al", "Al", "Sb", "Sb", "Sb", "Sb", "Al", "Al", "Al", "Al", "Sb", "Sb", "Sb", "Sb", "Al", "Al", "Al", "Al", "Sb", "Sb", "Sb", "Sb", "Al", "Al", "Al", "Al", "Sb", "Sb", "Sb", "Sb", "Al", "Al", "Al", "Al", "Sb", "Sb", "Sb", "Sb", "Sb", "Al", "Sb", "Al", "Sb", "Al", "Sb", "Al", "Al", "Al", "Al", "Sb", "Sb", "Al", "Sb", "Sb", "Pt", "Sb", "Sb", "Sb", "Pt", "Sb", "Pt", "Al", "Pt", "Sb", "Pt", "Pt", "Pt", "Sb", "Al", "Pt", "Pt", "Pt", "Al", "Al", "Al", "Al", "Sb", "Al", "Pt", "Pt", "Pt", "Pt", "Sb", "Pt", "Pt", "Al", "Al", "Pt", "Pt", "Pt", "Pt", "Pt", "Pt", "Ti", "Ti", "Ti", "Pt", "Pt", "Pt", "Pt", "Pt", "Pt", "Pt", "Pt", "Pt", "Pt", "Pt", "Pt", "Pt", "Pt", "Pt", "Pt", "Pt", "Pt", "Ti", "Ti", "Ti", "Pt", "Pt", "Pt", "Pt", "Pt", "Pt", "Pt", "Pt", "Pt", "Pt", "Pt", "Pt", "Pt", "Pt", "Pt", "Pt", "Pt", "Pt", "Pt", "Pt", "Pt", "Pt", "Pt", "Pt"], "cartesian_positions_angstrom": [[-4.028, -7.866, -17.812], [-8.317, -3.68, -17.747], [-8.402, -11.988, -17.645], [-4.016, -2.275, -17.528], [-8.455, -6.34, -17.569], [-8.318, -9.208, -17.497], [-3.995, -10.434, -17.385], [-8.39, -1.054, -17.446], [-3.901, -5.348, -16.98], [-6.199, -6.219, -16.554], [-1.72, -2.104, -16.496], [-6.03, -3.611, -16.407], [-5.973, -11.868, -16.282], [-6.028, -0.836, -16.142], [-10.28, -10.477, -16.167], [-10.579, -7.533, -16.161], [-10.122, -4.674, -16.034], [-5.836, -8.739, -15.955], [-8.238, -7.739, -15.49], [-12.335, -11.893, -15.212], [-4.136, -7.063, -15.1], [-7.901, -10.655, -14.956], [-3.541, -1.037, -14.903], [-7.834, -4.492, -14.717], [-12.104, -9.4, -14.445], [-5.53, -2.378, -14.302], [-4.787, -4.819, -14.115], [-2.562, -3.398, -14.054], [-0.972, -0.995, -13.939], [-10.512, -6.684, -13.856], [-6.768, -6.832, -13.758], [-5.541, -9.062, -13.367], [-7.081, -0.794, -13.1], [-4.02, -7.187, -12.582], [-8.308, -8.49, -12.64], [-8.842, -2.694, -12.363], [-4.538, -0.307, -12.348], [-6.559, -3.568, -12.302], [-7.134, -10.575, -12.264], [-11.199, -10.504, -12.306], [-1.628, -4.661, -11.924], [-4.925, -12.039, -11.691], [-10.237, -7.52, -11.533], [-4.316, -4.867, -11.44], [-7.967, -5.768, -11.485], [-6.636, -9.562, -10.102], [-4.527, -7.842, -9.946], [-6.552, -2.926, -9.952], [-2.142, -3.28, -9.939], [-11.039, -9.259, -9.837], [-4.258, -1.59, -9.742], [-8.839, -1.547, -9.534], [-8.636, -7.897, -9.427], [-6.553, -4.554, -7.737], [-4.442, -6.231, -7.719], [-6.533, -10.76, -7.681], [-2.259, -4.668, -7.654], [-10.867, -10.825, -7.684], [-8.659, -12.342, -7.623], [-8.746, -6.049, -7.51], [-4.373, -12.245, -7.496], [-6.555, -3.09, -5.463], [-2.185, -3.09, -5.463], [-6.555, -9.27, -5.463], [-10.925, -9.27, -5.463], [-8.74, -7.725, -5.463], [-4.37, -7.725, -5.463], [-4.37, -1.545, -5.463], [-8.74, -1.545, -5.463], [-4.37, 0.0, -3.278], [0.0, 0.0, -3.278], [-4.37, -6.18, -3.278], [-8.74, -6.18, -3.278], [-6.555, -4.635, -3.278], [-2.185, -4.635, -3.278], [-6.555, -10.816, -3.278], [-10.925, -10.816, -3.278], [-6.555, -9.27, -1.092], [-10.925, -9.27, -1.092], [-2.185, -3.09, -1.092], [-6.555, -3.09, -1.092], [-4.37, -1.545, -1.092], [-8.74, -1.545, -1.092], [-4.37, -7.725, -1.092], [-8.74, -7.725, -1.092], [-4.37, -6.18, 1.092], [-8.74, -6.18, 1.092], [0.0, 0.0, 1.092], [-4.37, 0.0, 1.092], [-6.555, -10.816, 1.092], [-10.925, -10.816, 1.092], [-2.185, -4.635, 1.092], [-6.555, -4.635, 1.092], [-2.185, -3.09, 3.278], [-6.555, -3.09, 3.278], [-10.925, -9.27, 3.278], [-6.555, -9.27, 3.278], [-4.37, -7.725, 3.278], [-8.74, -7.725, 3.278], [-8.74, -1.545, 3.278], [-4.37, -1.545, 3.278], [0.0, 0.0, 5.463], [-4.37, 0.0, 5.463], [-8.74, -6.18, 5.463], [-4.37, -6.18, 5.463], [-2.185, -4.635, 5.463], [-6.555, -4.635, 5.463], [-10.925, -10.816, 5.463], [-6.555, -10.816, 5.463], [-8.82, -1.606, 7.596], [-6.592, -3.03, 7.552], [-4.361, -1.597, 7.583], [-6.565, -9.201, 7.612], [-8.714, -7.582, 7.762], [-10.837, -9.226, 7.68], [-4.344, -7.743, 7.642], [-2.23, -3.19, 7.683], [-13.045, -12.342, 9.687], [-8.683, -5.791, 9.892], [-4.1, -0.086, 9.742], [-10.774, -10.976, 9.758], [-6.44, -10.766, 9.786], [-4.63, -6.295, 9.86], [-6.362, -4.153, 9.964], [-2.448, -4.687, 9.939], [-6.762, -6.402, 11.328], [-3.525, -2.25, 11.474], [-8.321, -1.806, 11.684], [-9.432, -7.644, 12.007], [-9.294, -12.18, 12.071], [-4.486, -7.915, 12.084], [-5.922, -2.786, 12.313], [-7.355, -10.469, 12.354], [-9.677, -4.923, 12.204], [-11.627, -10.553, 12.633], [-5.256, -11.926, 12.836], [-1.568, -2.328, 13.256], [-7.032, -8.219, 13.325], [-7.33, -4.84, 13.484], [-3.304, -0.402, 13.816], [-2.601, -6.888, 13.876], [-9.309, -10.605, 14.399], [-7.613, -2.063, 14.433], [-5.096, -2.692, 14.685], [-5.483, -10.27, 14.693], [-9.247, -8.073, 14.831], [-5.082, -7.552, 14.884], [-1.902, -4.426, 14.886], [-0.866, -0.684, 15.053], [-11.813, -9.552, 15.17], [-4.418, -5.197, 15.175], [-7.154, -6.165, 15.775], [-2.984, -2.005, 15.785], [-11.127, -12.196, 15.715], [-7.196, -8.974, 15.962], [-7.225, -11.628, 15.968], [-7.156, -3.644, 16.273], [-2.702, -7.287, 16.343], [-4.72, -11.614, 17.022], [-4.897, -3.369, 17.189], [-9.242, -4.646, 17.109], [-4.752, -8.635, 17.152], [-9.168, -7.468, 17.244], [-4.842, -0.568, 17.304], [-9.197, -10.19, 17.321], [-4.911, -5.996, 17.548], [-9.181, -1.987, 17.492], [-6.822, -10.194, 18.435], [-2.5, -6.051, 18.471], [-6.875, -1.979, 18.467], [-6.783, -7.442, 18.515], [-2.441, -3.311, 18.39], [-11.188, -11.54, 18.453], [-11.164, -8.858, 18.436], [-6.866, -4.743, 18.54], [-2.39, -0.601, 18.442], [-8.839, -8.872, 19.731], [-4.473, -4.722, 19.778], [-0.07, -0.601, 19.74], [-8.84, -11.533, 19.73], [-4.444, -7.436, 19.805], [-8.859, -3.3, 19.774], [-4.381, -10.198, 19.769], [-8.807, -6.102, 19.795], [-4.405, -1.968, 19.763], [-10.788, -10.196, 21.031], [-6.431, -6.115, 21.044], [-2.056, -1.948, 20.958], [-2.069, -4.661, 20.998], [-6.422, -0.541, 21.02], [-6.407, -8.804, 21.013], [-10.791, -7.529, 21.032], [-6.432, -3.387, 21.044], [-6.418, -11.621, 20.974], [-8.431, -10.222, 22.206], [-4.08, -6.086, 22.224], [-8.417, -1.958, 22.233], [-8.384, -7.47, 22.248], [-4.019, -3.298, 22.254], [-4.017, -11.538, 22.258], [-4.006, -8.872, 22.298], [-8.417, -4.761, 22.224], [-4.027, -0.633, 22.217], [-10.38, -8.884, 23.571], [-6.116, -4.724, 23.511], [-1.686, -0.612, 23.473], [-10.397, -11.582, 23.504], [-6.029, -7.443, 23.579], [-1.614, -3.341, 23.501], [-6.018, -10.203, 23.577], [-10.383, -6.105, 23.568], [-6.019, -2.02, 23.658]]}, "structure_relaxed_in_r2scan": {"lattice_angstrom": [[-8.74, 0.0, 0.0], [-4.37, -12.361, 0.0], [4.733, 1.7, 42.292]], "species": ["Ti", "Ti", "Ti", "Pt", "Pt", "Pt", "Pt", "Pt", "Pt", "Al", "Al", "Pt", "Pt", "Pt", "Pt", "Pt", "Pt", "Pt", "Al", "Al", "Al", "Sb", "Pt", "Sb", "Pt", "Al", "Pt", "Sb", "Pt", "Al", "Pt", "Al", "Pt", "Pt", "Al", "Al", "Sb", "Pt", "Pt", "Sb", "Pt", "Sb", "Pt", "Sb", "Sb", "Al", "Sb", "Al", "Al", "Al", "Sb", "Sb", "Sb", "Sb", "Al", "Sb", "Sb", "Sb", "Al", "Al", "Al", "Al", "Al", "Al", "Al", "Sb", "Sb", "Sb", "Sb", "Al", "Al", "Al", "Al", "Sb", "Sb", "Sb", "Sb", "Al", "Al", "Al", "Al", "Sb", "Sb", "Sb", "Sb", "Al", "Al", "Al", "Al", "Sb", "Sb", "Sb", "Sb", "Al", "Al", "Al", "Al", "Sb", "Sb", "Sb", "Sb", "Al", "Al", "Al", "Al", "Sb", "Sb", "Sb", "Sb", "Sb", "Al", "Sb", "Al", "Sb", "Al", "Sb", "Al", "Al", "Al", "Al", "Sb", "Sb", "Al", "Sb", "Sb", "Pt", "Sb", "Sb", "Sb", "Pt", "Sb", "Pt", "Al", "Pt", "Sb", "Pt", "Pt", "Pt", "Sb", "Al", "Pt", "Pt", "Pt", "Al", "Al", "Al", "Al", "Sb", "Al", "Pt", "Pt", "Pt", "Pt", "Sb", "Pt", "Pt", "Al", "Al", "Pt", "Pt", "Pt", "Pt", "Pt", "Pt", "Ti", "Ti", "Ti", "Pt", "Pt", "Pt", "Pt", "Pt", "Pt", "Pt", "Pt", "Pt", "Pt", "Pt", "Pt", "Pt", "Pt", "Pt", "Pt", "Pt", "Pt", "Ti", "Ti", "Ti", "Pt", "Pt", "Pt", "Pt", "Pt", "Pt", "Pt", "Pt", "Pt", "Pt", "Pt", "Pt", "Pt", "Pt", "Pt", "Pt", "Pt", "Pt", "Pt", "Pt", "Pt", "Pt", "Pt", "Pt"], "cartesian_positions_angstrom": [[-4.053, -7.86, -17.843], [-8.344, -3.685, -17.758], [-8.424, -12.009, -17.687], [-4.003, -2.289, -17.521], [-8.454, -6.35, -17.57], [-8.341, -9.228, -17.492], [-4.021, -10.424, -17.445], [-8.404, -1.04, -17.48], [-3.898, -5.364, -16.973], [-6.204, -6.236, -16.539], [-1.703, -2.103, -16.492], [-6.0, -3.624, -16.406], [-5.971, -11.843, -16.309], [-6.056, -0.86, -16.157], [-10.35, -10.504, -16.181], [-10.577, -7.564, -16.166], [-10.139, -4.704, -15.979], [-5.808, -8.774, -15.941], [-8.233, -7.742, -15.504], [-12.352, -11.866, -15.239], [-4.142, -7.086, -15.1], [-7.947, -10.663, -15.019], [-3.56, -1.028, -14.924], [-7.825, -4.474, -14.74], [-12.041, -9.379, -14.369], [-5.525, -2.376, -14.306], [-4.768, -4.815, -14.123], [-2.563, -3.369, -14.047], [-0.985, -0.987, -13.995], [-10.524, -6.718, -13.87], [-6.755, -6.848, -13.806], [-5.539, -9.058, -13.386], [-7.082, -0.773, -13.114], [-4.013, -7.198, -12.584], [-8.273, -8.45, -12.616], [-8.79, -2.698, -12.458], [-4.542, -0.254, -12.346], [-6.509, -3.525, -12.278], [-7.136, -10.543, -12.262], [-11.241, -10.556, -12.236], [-1.558, -4.633, -11.919], [-4.952, -12.075, -11.704], [-10.214, -7.493, -11.546], [-4.28, -4.874, -11.465], [-7.897, -5.722, -11.501], [-6.656, -9.551, -10.1], [-4.531, -7.866, -9.929], [-6.576, -2.905, -9.937], [-2.138, -3.292, -9.954], [-11.026, -9.255, -9.828], [-4.269, -1.59, -9.762], [-8.857, -1.552, -9.518], [-8.671, -7.93, -9.417], [-6.556, -4.547, -7.728], [-4.45, -6.237, -7.732], [-6.55, -10.763, -7.673], [-2.263, -4.665, -7.651], [-10.891, -10.836, -7.658], [-8.678, -12.342, -7.628], [-8.745, -6.056, -7.542], [-4.388, -12.242, -7.49], [-6.555, -3.09, -5.463], [-2.185, -3.09, -5.463], [-6.555, -9.27, -5.463], [-10.925, -9.27, -5.463], [-8.74, -7.725, -5.463], [-4.37, -7.725, -5.463], [-4.37, -1.545, -5.463], [-8.74, -1.545, -5.463], [-4.37, 0.0, -3.278], [0.0, 0.0, -3.278], [-4.37, -6.18, -3.278], [-8.74, -6.18, -3.278], [-6.555, -4.635, -3.278], [-2.185, -4.635, -3.278], [-6.555, -10.816, -3.278], [-10.925, -10.816, -3.278], [-6.555, -9.27, -1.092], [-10.925, -9.27, -1.092], [-2.185, -3.09, -1.092], [-6.555, -3.09, -1.092], [-4.37, -1.545, -1.092], [-8.74, -1.545, -1.092], [-4.37, -7.725, -1.092], [-8.74, -7.725, -1.092], [-4.37, -6.18, 1.092], [-8.74, -6.18, 1.092], [0.0, 0.0, 1.092], [-4.37, 0.0, 1.092], [-6.555, -10.816, 1.092], [-10.925, -10.816, 1.092], [-2.185, -4.635, 1.092], [-6.555, -4.635, 1.092], [-2.185, -3.09, 3.278], [-6.555, -3.09, 3.278], [-10.925, -9.27, 3.278], [-6.555, -9.27, 3.278], [-4.37, -7.725, 3.278], [-8.74, -7.725, 3.278], [-8.74, -1.545, 3.278], [-4.37, -1.545, 3.278], [0.0, 0.0, 5.463], [-4.37, 0.0, 5.463], [-8.74, -6.18, 5.463], [-4.37, -6.18, 5.463], [-2.185, -4.635, 5.463], [-6.555, -4.635, 5.463], [-10.925, -10.816, 5.463], [-6.555, -10.816, 5.463], [-8.822, -1.604, 7.578], [-6.583, -3.024, 7.549], [-4.366, -1.567, 7.605], [-6.588, -9.201, 7.634], [-8.728, -7.547, 7.79], [-10.846, -9.21, 7.68], [-4.367, -7.74, 7.641], [-2.242, -3.18, 7.678], [-13.041, -12.349, 9.667], [-8.658, -5.78, 9.963], [-4.072, -0.112, 9.82], [-10.761, -10.998, 9.738], [-6.437, -10.755, 9.813], [-4.589, -6.318, 9.884], [-6.344, -4.173, 9.953], [-2.449, -4.691, 9.925], [-6.689, -6.41, 11.316], [-3.476, -2.324, 11.491], [-8.261, -1.71, 11.711], [-9.491, -7.648, 12.022], [-9.278, -12.244, 12.142], [-4.48, -7.948, 12.096], [-5.896, -2.827, 12.262], [-7.342, -10.505, 12.401], [-9.654, -4.96, 12.226], [-11.619, -10.53, 12.614], [-5.248, -11.893, 12.928], [-1.507, -2.335, 13.256], [-7.113, -8.235, 13.311], [-7.277, -4.854, 13.473], [-3.232, -0.436, 13.823], [-2.649, -6.899, 13.882], [-9.261, -10.572, 14.41], [-7.559, -2.012, 14.398], [-5.096, -2.689, 14.656], [-5.426, -10.285, 14.813], [-9.277, -8.046, 14.83], [-5.149, -7.535, 14.862], [-1.902, -4.448, 14.853], [-0.85, -0.726, 15.087], [-11.744, -9.551, 15.169], [-4.457, -5.189, 15.118], [-7.191, -6.138, 15.796], [-2.972, -2.033, 15.796], [-11.107, -12.181, 15.709], [-7.218, -8.969, 15.947], [-7.246, -11.637, 15.973], [-7.188, -3.583, 16.257], [-2.721, -7.283, 16.332], [-4.716, -11.651, 17.038], [-4.9, -3.372, 17.172], [-9.254, -4.664, 17.079], [-4.752, -8.662, 17.092], [-9.179, -7.48, 17.241], [-4.858, -0.584, 17.302], [-9.195, -10.19, 17.357], [-4.889, -5.983, 17.515], [-9.18, -2.012, 17.497], [-6.834, -10.194, 18.419], [-2.498, -6.055, 18.453], [-6.877, -1.993, 18.462], [-6.771, -7.438, 18.464], [-2.439, -3.32, 18.355], [-11.184, -11.556, 18.469], [-11.167, -8.868, 18.418], [-6.865, -4.748, 18.509], [-2.39, -0.616, 18.437], [-8.842, -8.865, 19.731], [-4.472, -4.714, 19.746], [-0.078, -0.606, 19.743], [-8.836, -11.546, 19.736], [-4.449, -7.439, 19.76], [-8.865, -3.302, 19.77], [-4.394, -10.206, 19.747], [-8.808, -6.1, 19.775], [-4.384, -1.97, 19.769], [-10.792, -10.195, 21.018], [-6.431, -6.121, 21.038], [-2.055, -1.943, 20.993], [-2.075, -4.663, 20.984], [-6.421, -0.554, 21.017], [-6.417, -8.805, 20.992], [-10.804, -7.526, 21.02], [-6.43, -3.384, 21.029], [-6.424, -11.626, 20.975], [-8.435, -10.217, 22.201], [-4.098, -6.089, 22.205], [-8.419, -1.956, 22.237], [-8.393, -7.465, 22.236], [-4.037, -3.315, 22.26], [-4.024, -11.543, 22.243], [-4.022, -8.871, 22.274], [-8.416, -4.754, 22.213], [-4.039, -0.638, 22.236], [-10.403, -8.886, 23.556], [-6.121, -4.735, 23.54], [-1.687, -0.608, 23.492], [-10.408, -11.579, 23.494], [-6.037, -7.436, 23.569], [-1.623, -3.339, 23.512], [-6.014, -10.198, 23.589], [-10.395, -6.113, 23.569], [-6.024, -2.041, 23.696]]}}, {"contact_face": "(100)", "contact_strains_percent": [5.4, 4.6], "area_angstrom2": 108.0, "formula": "Al54Pt88Sb51Ti9", "electron_barrier_eV": 1.18, "hole_barrier_eV": 0.39, "interface_energy_J_per_m2": -1.22, "depth_of_the_deepest_atom_whose_bonding_differs_from_the_bulks_angstrom": 4.2, "k_mesh": [4, 2, 1], "largest_force_eV_per_angstrom": 0.075, "relaxation_settled": true, "thickest_mixed_layer_angstrom": 4.8, "contact_atoms": 97, "contact_atoms_over_3.6_angstrom_from_the_semiconductors": 37, "structure_from_the_learned_potential": {"lattice_angstrom": [[8.74, 0.0, 0.0], [0.0, 12.361, 0.0], [1.556, -5.799, 40.603]], "species": ["Ti", "Ti", "Ti", "Pt", "Pt", "Pt", "Pt", "Pt", "Pt", "Al", "Pt", "Sb", "Al", "Pt", "Pt", "Pt", "Pt", "Pt", "Al", "Al", "Sb", "Pt", "Pt", "Pt", "Al", "Al", "Pt", "Al", "Pt", "Sb", "Al", "Pt", "Pt", "Pt", "Al", "Al", "Pt", "Pt", "Sb", "Sb", "Pt", "Pt", "Sb", "Sb", "Al", "Al", "Sb", "Sb", "Sb", "Al", "Sb", "Sb", "Sb", "Al", "Sb", "Al", "Al", "Sb", "Al", "Al", "Al", "Al", "Al", "Sb", "Sb", "Sb", "Sb", "Al", "Al", "Al", "Al", "Sb", "Sb", "Sb", "Sb", "Al", "Al", "Al", "Al", "Sb", "Sb", "Sb", "Sb", "Al", "Al", "Al", "Al", "Sb", "Sb", "Sb", "Sb", "Al", "Al", "Al", "Al", "Sb", "Sb", "Sb", "Sb", "Al", "Al", "Al", "Al", "Sb", "Sb", "Sb", "Sb", "Sb", "Al", "Al", "Al", "Sb", "Sb", "Sb", "Al", "Sb", "Pt", "Sb", "Sb", "Sb", "Al", "Al", "Sb", "Pt", "Al", "Sb", "Sb", "Pt", "Pt", "Pt", "Sb", "Pt", "Pt", "Pt", "Al", "Al", "Al", "Pt", "Pt", "Pt", "Pt", "Pt", "Pt", "Pt", "Pt", "Al", "Al", "Al", "Pt", "Pt", "Pt", "Pt", "Pt", "Pt", "Ti", "Ti", "Ti", "Pt", "Pt", "Pt", "Pt", "Pt", "Pt", "Pt", "Pt", "Pt", "Pt", "Pt", "Pt", "Pt", "Pt", "Pt", "Pt", "Pt", "Pt", "Ti", "Ti", "Ti", "Pt", "Pt", "Pt", "Pt", "Pt", "Pt", "Pt", "Pt", "Pt", "Pt", "Pt", "Pt", "Pt", "Pt", "Pt", "Pt", "Pt", "Pt", "Pt", "Pt", "Pt", "Pt", "Pt", "Pt"], "cartesian_positions_angstrom": [[7.102, 3.573, -17.32], [7.018, 11.801, -17.266], [7.19, 7.387, -17.134], [4.317, 11.716, -17.319], [1.28, 11.784, -17.12], [4.126, 3.37, -17.166], [1.187, 3.495, -17.171], [4.305, 7.518, -16.993], [1.173, 7.582, -16.877], [3.171, 1.106, -16.047], [2.64, 5.433, -15.784], [0.121, 1.521, -15.866], [0.66, 9.775, -15.713], [6.853, 9.667, -15.721], [3.2, 9.767, -15.752], [8.502, 5.342, -15.688], [5.622, 5.194, -15.7], [5.933, 1.905, -15.625], [4.98, 11.513, -14.983], [3.94, 3.47, -14.717], [5.524, 7.54, -14.574], [8.486, 7.748, -14.239], [1.568, 11.999, -14.294], [7.356, 12.173, -14.423], [7.103, 3.894, -14.183], [1.241, 5.543, -13.709], [3.929, 1.057, -13.625], [7.508, 9.993, -13.298], [3.93, 5.64, -13.347], [3.314, 9.311, -13.237], [0.197, 1.509, -13.035], [2.222, 3.213, -12.84], [6.304, 2.001, -12.712], [1.105, 10.119, -12.068], [5.476, 11.958, -12.193], [4.574, 3.561, -12.032], [1.998, 7.342, -11.934], [8.387, 3.682, -11.944], [8.04, 7.804, -11.594], [2.33, 12.597, -11.681], [5.604, 9.462, -11.723], [7.906, 12.085, -11.625], [4.529, 6.847, -11.099], [1.686, 4.913, -10.753], [7.27, 1.878, -10.477], [2.155, 9.083, -9.986], [7.312, 5.163, -10.058], [4.265, 10.81, -9.709], [0.038, 10.866, -9.452], [6.613, 9.399, -9.468], [4.516, 4.224, -9.384], [6.669, 1.596, -7.784], [2.339, 1.828, -7.816], [8.573, 6.06, -7.732], [2.0, 7.682, -7.685], [4.21, 6.206, -7.586], [4.39, 0.136, -7.574], [6.435, 7.653, -7.52], [0.237, 0.244, -7.443], [2.185, 3.09, -5.463], [2.185, 9.27, -5.463], [6.555, 3.09, -5.463], [6.555, 9.27, -5.463], [0.0, 10.816, -5.463], [0.0, 4.635, -5.463], [4.37, 10.816, -5.463], [4.37, 4.635, -5.463], [4.37, 6.18, -3.278], [4.37, 0.0, -3.278], [0.0, 6.18, -3.278], [0.0, 0.0, -3.278], [2.185, 1.545, -3.278], [2.185, 7.725, -3.278], [6.555, 1.545, -3.278], [6.555, 7.725, -3.278], [6.555, 9.27, -1.092], [6.555, 3.09, -1.092], [2.185, 9.27, -1.092], [2.185, 3.09, -1.092], [4.37, 4.635, -1.092], [4.37, 10.816, -1.092], [0.0, 4.635, -1.092], [0.0, 10.816, -1.092], [0.0, 0.0, 1.092], [0.0, 6.18, 1.092], [4.37, 0.0, 1.092], [4.37, 6.18, 1.092], [6.555, 7.725, 1.092], [6.555, 1.545, 1.092], [2.185, 7.725, 1.092], [2.185, 1.545, 1.092], [2.185, 3.09, 3.278], [2.185, 9.27, 3.278], [6.555, 3.09, 3.278], [6.555, 9.27, 3.278], [0.0, 10.816, 3.278], [0.0, 4.635, 3.278], [4.37, 10.816, 3.278], [4.37, 4.635, 3.278], [4.37, 6.18, 5.463], [4.37, 0.0, 5.463], [0.0, 6.18, 5.463], [0.0, 0.0, 5.463], [2.185, 1.545, 5.463], [2.185, 7.725, 5.463], [6.555, 1.545, 5.463], [6.555, 7.725, 5.463], [4.402, 4.621, 7.573], [6.359, 9.494, 7.568], [6.653, 3.166, 7.558], [2.235, 9.333, 7.568], [8.72, 10.782, 7.638], [0.178, 4.552, 7.791], [4.162, 11.14, 7.841], [2.396, 2.771, 7.838], [2.412, 7.392, 9.441], [3.216, 0.914, 9.458], [6.626, 7.732, 9.532], [0.472, 0.459, 9.664], [5.822, 1.64, 9.695], [4.914, 5.621, 10.017], [0.077, 6.196, 10.062], [3.088, 3.264, 10.727], [5.739, 3.716, 11.384], [4.305, 12.071, 11.528], [8.525, 3.539, 11.555], [1.712, 9.163, 11.547], [6.76, 12.366, 11.588], [1.863, 11.783, 11.607], [4.102, 7.273, 11.643], [6.323, 9.521, 11.778], [8.671, 5.977, 12.525], [2.992, 1.721, 12.773], [3.892, 9.869, 12.805], [5.955, 5.867, 12.792], [2.49, 5.856, 12.879], [5.524, 1.866, 13.061], [8.523, 10.517, 13.021], [0.04, 1.221, 13.106], [7.106, 7.99, 13.838], [1.328, 3.814, 13.952], [4.214, 4.035, 13.848], [7.166, 3.751, 13.922], [1.335, 8.026, 13.893], [4.467, 12.157, 14.099], [1.818, 12.062, 14.172], [6.964, 12.063, 14.235], [4.4, 7.85, 14.233], [5.816, 5.91, 15.293], [5.781, 9.991, 15.316], [2.73, 5.951, 15.345], [2.72, 10.01, 15.358], [5.912, 1.785, 15.498], [2.712, 1.822, 15.48], [8.663, 5.892, 15.366], [8.682, 1.892, 15.582], [8.653, 9.889, 15.522], [7.308, 12.042, 16.67], [7.277, 3.864, 16.693], [7.248, 7.934, 16.621], [1.277, 12.071, 16.634], [1.297, 3.875, 16.724], [1.279, 7.928, 16.637], [4.254, 12.099, 16.819], [4.287, 3.871, 16.704], [4.248, 7.929, 16.708], [8.658, 1.76, 18.137], [8.647, 5.909, 18.019], [8.656, 10.01, 18.048], [2.882, 1.815, 18.164], [2.896, 5.88, 18.125], [2.872, 10.002, 18.067], [5.669, 1.802, 18.18], [5.676, 5.883, 18.05], [5.676, 10.006, 18.044], [4.285, 3.84, 19.432], [4.286, 7.943, 19.395], [4.271, 12.1, 19.427], [7.145, 3.83, 19.476], [7.114, 7.946, 19.396], [7.106, 12.096, 19.455], [1.449, 3.839, 19.509], [1.454, 7.944, 19.38], [1.464, 12.094, 19.433], [2.892, 1.808, 20.855], [2.884, 5.88, 20.782], [2.892, 10.018, 20.704], [5.682, 1.797, 20.834], [5.668, 5.886, 20.666], [5.664, 10.027, 20.687], [8.69, 1.805, 20.892], [8.656, 5.856, 20.804], [8.63, 10.039, 20.767], [4.273, 3.805, 22.163], [4.263, 7.992, 22.054], [4.301, 12.082, 22.093], [7.277, 3.757, 22.294], [7.263, 8.002, 22.161], [7.26, 12.088, 22.185], [1.277, 3.846, 22.406], [1.264, 7.958, 22.1], [1.35, 12.11, 22.161]]}, "structure_relaxed_in_r2scan": {"lattice_angstrom": [[8.74, 0.0, 0.0], [0.0, 12.361, 0.0], [1.555, -5.788, 40.569]], "species": ["Ti", "Ti", "Ti", "Pt", "Pt", "Pt", "Pt", "Pt", "Pt", "Al", "Pt", "Sb", "Al", "Pt", "Pt", "Pt", "Pt", "Pt", "Al", "Al", "Sb", "Pt", "Pt", "Pt", "Al", "Al", "Pt", "Al", "Pt", "Sb", "Al", "Pt", "Pt", "Pt", "Al", "Al", "Pt", "Pt", "Sb", "Sb", "Pt", "Pt", "Sb", "Sb", "Al", "Al", "Sb", "Sb", "Sb", "Al", "Sb", "Sb", "Sb", "Al", "Sb", "Al", "Al", "Sb", "Al", "Al", "Al", "Al", "Al", "Sb", "Sb", "Sb", "Sb", "Al", "Al", "Al", "Al", "Sb", "Sb", "Sb", "Sb", "Al", "Al", "Al", "Al", "Sb", "Sb", "Sb", "Sb", "Al", "Al", "Al", "Al", "Sb", "Sb", "Sb", "Sb", "Al", "Al", "Al", "Al", "Sb", "Sb", "Sb", "Sb", "Al", "Al", "Al", "Al", "Sb", "Sb", "Sb", "Sb", "Sb", "Al", "Al", "Al", "Sb", "Sb", "Sb", "Al", "Sb", "Pt", "Sb", "Sb", "Sb", "Al", "Al", "Sb", "Pt", "Al", "Sb", "Sb", "Pt", "Pt", "Pt", "Sb", "Pt", "Pt", "Pt", "Al", "Al", "Al", "Pt", "Pt", "Pt", "Pt", "Pt", "Pt", "Pt", "Pt", "Al", "Al", "Al", "Pt", "Pt", "Pt", "Pt", "Pt", "Pt", "Ti", "Ti", "Ti", "Pt", "Pt", "Pt", "Pt", "Pt", "Pt", "Pt", "Pt", "Pt", "Pt", "Pt", "Pt", "Pt", "Pt", "Pt", "Pt", "Pt", "Pt", "Ti", "Ti", "Ti", "Pt", "Pt", "Pt", "Pt", "Pt", "Pt", "Pt", "Pt", "Pt", "Pt", "Pt", "Pt", "Pt", "Pt", "Pt", "Pt", "Pt", "Pt", "Pt", "Pt", "Pt", "Pt", "Pt", "Pt"], "cartesian_positions_angstrom": [[7.095, 3.549, -17.338], [6.993, 11.784, -17.276], [7.216, 7.386, -17.156], [4.304, 11.735, -17.318], [1.304, 11.794, -17.088], [4.124, 3.362, -17.174], [1.191, 3.474, -17.192], [4.302, 7.498, -16.96], [1.166, 7.568, -16.861], [3.134, 1.109, -16.031], [2.644, 5.413, -15.809], [0.072, 1.523, -15.896], [0.675, 9.769, -15.687], [6.864, 9.657, -15.716], [3.223, 9.747, -15.759], [8.506, 5.326, -15.714], [5.614, 5.183, -15.694], [5.923, 1.865, -15.64], [5.011, 11.519, -15.002], [3.95, 3.45, -14.718], [5.578, 7.53, -14.559], [8.468, 7.706, -14.24], [1.598, 11.95, -14.272], [7.397, 12.152, -14.451], [7.117, 3.865, -14.223], [1.264, 5.529, -13.741], [3.948, 1.063, -13.662], [7.575, 9.997, -13.323], [3.93, 5.638, -13.372], [3.305, 9.338, -13.238], [0.195, 1.502, -13.064], [2.242, 3.185, -12.848], [6.308, 2.013, -12.704], [1.123, 10.147, -12.051], [5.517, 11.98, -12.241], [4.584, 3.569, -12.035], [2.002, 7.355, -11.956], [8.402, 3.68, -11.962], [8.07, 7.81, -11.589], [2.381, 12.66, -11.69], [5.642, 9.482, -11.78], [7.927, 12.093, -11.618], [4.555, 6.924, -11.152], [1.732, 4.892, -10.83], [7.302, 1.879, -10.484], [2.115, 9.089, -9.958], [7.35, 5.123, -10.009], [4.227, 10.805, -9.71], [0.041, 10.861, -9.424], [6.581, 9.456, -9.492], [4.639, 4.137, -9.353], [6.639, 1.593, -7.781], [2.296, 1.842, -7.828], [8.542, 6.101, -7.694], [2.006, 7.661, -7.684], [4.221, 6.177, -7.605], [4.355, 0.139, -7.576], [6.404, 7.686, -7.554], [0.223, 0.247, -7.435], [2.185, 3.09, -5.463], [2.185, 9.27, -5.463], [6.555, 3.09, -5.463], [6.555, 9.27, -5.463], [0.0, 10.816, -5.463], [0.0, 4.635, -5.463], [4.37, 10.816, -5.463], [4.37, 4.635, -5.463], [4.37, 6.18, -3.278], [4.37, 0.0, -3.278], [0.0, 6.18, -3.278], [0.0, 0.0, -3.278], [2.185, 1.545, -3.278], [2.185, 7.725, -3.278], [6.555, 1.545, -3.278], [6.555, 7.725, -3.278], [6.555, 9.27, -1.092], [6.555, 3.09, -1.092], [2.185, 9.27, -1.092], [2.185, 3.09, -1.092], [4.37, 4.635, -1.092], [4.37, 10.816, -1.092], [0.0, 4.635, -1.092], [0.0, 10.816, -1.092], [0.0, 0.0, 1.092], [0.0, 6.18, 1.092], [4.37, 0.0, 1.092], [4.37, 6.18, 1.092], [6.555, 7.725, 1.092], [6.555, 1.545, 1.092], [2.185, 7.725, 1.092], [2.185, 1.545, 1.092], [2.185, 3.09, 3.278], [2.185, 9.27, 3.278], [6.555, 3.09, 3.278], [6.555, 9.27, 3.278], [0.0, 10.816, 3.278], [0.0, 4.635, 3.278], [4.37, 10.816, 3.278], [4.37, 4.635, 3.278], [4.37, 6.18, 5.463], [4.37, 0.0, 5.463], [0.0, 6.18, 5.463], [0.0, 0.0, 5.463], [2.185, 1.545, 5.463], [2.185, 7.725, 5.463], [6.555, 1.545, 5.463], [6.555, 7.725, 5.463], [4.401, 4.608, 7.577], [6.352, 9.481, 7.584], [6.666, 3.173, 7.542], [2.229, 9.337, 7.58], [8.714, 10.789, 7.65], [0.18, 4.564, 7.784], [4.172, 11.137, 7.84], [2.388, 2.765, 7.837], [2.405, 7.391, 9.456], [3.217, 0.938, 9.471], [6.627, 7.706, 9.536], [0.481, 0.463, 9.643], [5.82, 1.652, 9.675], [4.885, 5.634, 10.03], [0.069, 6.199, 10.082], [3.114, 3.262, 10.755], [5.792, 3.721, 11.396], [4.318, 12.077, 11.566], [8.545, 3.563, 11.562], [1.743, 9.158, 11.587], [6.765, 12.432, 11.558], [1.874, 11.785, 11.622], [4.079, 7.243, 11.71], [6.318, 9.526, 11.766], [8.659, 5.967, 12.565], [2.996, 1.715, 12.782], [3.925, 9.891, 12.846], [5.914, 5.86, 12.836], [2.476, 5.847, 12.936], [5.519, 1.867, 13.08], [8.515, 10.586, 12.998], [0.041, 1.23, 13.134], [7.118, 8.014, 13.854], [1.306, 3.777, 13.996], [4.211, 4.029, 13.858], [7.18, 3.721, 13.944], [1.291, 8.038, 13.909], [4.454, 12.164, 14.152], [1.8, 12.036, 14.194], [6.952, 12.063, 14.259], [4.404, 7.83, 14.237], [5.817, 5.892, 15.31], [5.754, 9.963, 15.313], [2.737, 5.923, 15.376], [2.725, 9.964, 15.352], [5.912, 1.79, 15.514], [2.731, 1.798, 15.498], [8.663, 5.869, 15.409], [8.697, 1.87, 15.615], [8.644, 9.896, 15.499], [7.308, 12.029, 16.676], [7.291, 3.85, 16.694], [7.244, 7.937, 16.599], [1.277, 12.044, 16.635], [1.31, 3.86, 16.746], [1.267, 7.918, 16.621], [4.248, 12.095, 16.841], [4.28, 3.851, 16.735], [4.239, 7.912, 16.716], [8.657, 1.735, 18.134], [8.644, 5.914, 18.017], [8.653, 9.996, 18.015], [2.88, 1.811, 18.175], [2.908, 5.87, 18.144], [2.874, 9.993, 18.056], [5.648, 1.8, 18.18], [5.672, 5.882, 18.044], [5.666, 9.998, 18.034], [4.282, 3.838, 19.424], [4.295, 7.94, 19.38], [4.276, 12.091, 19.419], [7.133, 3.816, 19.458], [7.089, 7.943, 19.373], [7.082, 12.096, 19.441], [1.45, 3.836, 19.507], [1.468, 7.941, 19.369], [1.485, 12.075, 19.417], [2.889, 1.805, 20.85], [2.884, 5.87, 20.785], [2.908, 10.016, 20.675], [5.678, 1.795, 20.83], [5.648, 5.865, 20.648], [5.656, 10.027, 20.662], [8.683, 1.814, 20.888], [8.635, 5.837, 20.79], [8.61, 10.02, 20.734], [4.273, 3.796, 22.146], [4.261, 7.992, 22.022], [4.29, 12.087, 22.06], [7.275, 3.765, 22.31], [7.264, 8.004, 22.138], [7.269, 12.082, 22.167], [1.305, 3.861, 22.41], [1.251, 7.952, 22.065], [1.342, 12.088, 22.127]]}}], "notes_on_the_results": {"notes": ["in all of its cells the two crystals have mixed, so the interface isn't abrupt: the barrier there is that of the mixed layer found, and not of the contact's own crystal and face, and the interface energy includes the heat of that reaction, as far as this thin cell and short search let it go", "the search could add or remove atoms at the chemical potentials given, as if from a reservoir, and the interface energy includes what that gained; had the two crystals been their only source, with pure elements left over, the same cells would give −0.90 J/m², or less if those elements reacted in turn"]}, "run_times": ["structure search with the learned potential PET-MAD, 3 runs (202 to 237 atoms): 703 to 1,168 s each on 16 vCPUs (AMD EPYC, Intel Xeon).", "r²SCAN relaxation in our DFT code, 2 runs (202 to 212 atoms): 148 to 296 s each on 60 vCPUs (AMD EPYC, Intel Xeon).", "r²SCAN single point in our DFT code (212 atoms): 903 s on 60 vCPUs (Intel Xeon).", "r²SCAN single point in our DFT code (202 atoms): 237 s on 60 vCPUs (Intel Xeon)."]}